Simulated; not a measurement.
{"material": "amorphous Co₅₇Ni₂₇B₁₆", "nominal_atomic_percent": {"B": 16.0, "Co": 57.0, "Ni": 27.0}, "how_its_cells_were_made": "The learned potential PET-OMat-S 1.0 cooled 4 melts of about 100 atoms (starting temperature 2600 to 2900 K) at 72 to 240 K/ps, with its pressure corrected to DFT's, to 45% of their starting temperature, and then to 300 K in a few ps. VASP, in r²SCAN at one k-point, with collinear spin from a ferromagnetic start, then relaxed each glass's atoms and volume at 0 K. So fast a quench leaves more disorder than a real glass has, and the composition may really crystallise or unmix.", "cell": "Number 4 of 4. One cell's values scatter about the glass's.", "atoms_in_the_cell": {"B": 16, "Co": 58, "Ni": 27}, "structure": {"method": "A learned potential's quench, relaxed in r²SCAN by VASP.", "cubic_cell_side_angstrom": 10.042, "positions_angstrom": {"B": [[2.36, 3.6, 0.77], [3.71, 4.32, 3.76], [7.71, 4.57, 3.73], [5.57, 1.09, 7.31], [2.24, 1.6, 3.91], [7.7, 8.12, 2.61], [6.02, 8.69, 9.97], [2.34, 6.88, 6.58], [6.07, 8.32, 6.2], [3.97, 7.26, 1.08], [9.37, 6.62, 6.89], [7.49, 1.46, 2.05], [0.67, 1.71, 8.65], [0.21, 6.19, 3.95], [5.92, 4.18, 6.54], [7.77, 5.95, 7.1]], "Co": [[5.14, 5.78, 0.2], [7.9, 9.09, 9.28], [6.62, 6.55, 3.51], [6.52, 2.97, 0.37], [3.01, 8.21, 2.67], [8.38, 4.97, 0.26], [9.21, 0.42, 7.92], [9.81, 4.08, 4.05], [8.76, 0.06, 2.96], [0.89, 6.54, 8.09], [0.76, 9.6, 1.63], [4.33, 7.55, 6.98], [3.91, 0.01, 3.71], [2.47, 4.76, 7.31], [0.97, 2.2, 0.54], [3.73, 4.1, 9.48], [4.65, 7.81, 4.61], [2.87, 9.06, 5.79], [8.77, 5.93, 2.51], [4.14, 9.53, 0.96], [2.64, 5.6, 1.18], [1.97, 5.35, 3.48], [5.19, 1.35, 1.95], [9.51, 8.1, 3.78], [1.34, 9.73, 4.01], [1.35, 0.44, 7.15], [6.98, 9.67, 1.41], [6.48, 2.89, 3.11], [6.33, 6.97, 8.46], [4.26, 2.36, 4.01], [3.01, 1.37, 5.83], [3.72, 1.91, 0.15], [8.33, 2.07, 4.25], [5.44, 8.37, 2.53], [9.11, 8.23, 1.12], [6.18, 6.34, 5.95], [7.34, 0.36, 6.28], [6.62, 4.89, 1.89], [9.1, 2.95, 9.27], [8.02, 8.14, 6.87], [4.39, 6.09, 2.8], [8.61, 6.83, 8.91], [2.14, 3.56, 5.06], [7.32, 1.72, 8.36], [5.08, 10.02, 5.71], [1.19, 4.29, 9.26], [4.32, 8.13, 9.27], [4.48, 3.76, 1.75], [0.32, 6.29, 0.26], [7.22, 8.59, 4.57], [9.32, 4.74, 7.72], [0.5, 8.24, 6.35], [9.31, 9.94, 5.37], [5.21, 2.79, 8.24], [2.67, 2.4, 8.13], [6.41, 0.59, 3.82], [3.0, 6.28, 9.0], [1.86, 7.41, 4.55]], "Ni": [[0.34, 1.76, 2.81], [7.69, 4.25, 5.76], [8.71, 2.34, 6.56], [0.21, 8.67, 9.08], [0.96, 7.16, 2.28], [0.53, 4.38, 1.66], [4.1, 3.46, 6.25], [8.56, 6.29, 5.04], [4.79, 5.29, 7.71], [5.58, 4.54, 4.46], [2.32, 8.43, 7.99], [8.56, 3.15, 1.9], [8.89, 0.9, 0.56], [3.82, 0.31, 7.96], [0.61, 1.78, 5.15], [6.16, 2.32, 5.74], [0.8, 5.59, 5.82], [0.76, 3.11, 7.06], [2.33, 3.19, 2.67], [1.95, 0.31, 9.56], [2.58, 0.91, 2.01], [7.01, 7.14, 0.92], [7.0, 4.45, 8.33], [2.16, 8.03, 0.38], [5.69, 0.73, 9.66], [3.59, 5.75, 5.36], [5.98, 9.26, 7.9]]}}, "density": {"method": "The volume that VASP's r²SCAN gave after the learned potential's quench.", "known_error": "Against 31 measured amorphous metals it was 3% high on average, and its root-mean-square error in a change was 9%.", "g_per_cm3": 8.49}}